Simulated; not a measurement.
{"formula": "Rh2MnAl", "space_group": "P4/mmm", "property": "optical response and colour of a metal", "method": {"name": "r²SCAN", "program": "dft", "known_error": "In our tests on 21 metals, its reflectance near 633 nm missed the measured one by 4 percentage points in the median, but by 19 to 28 in copper, TiN and AuAl₂, and in an earlier test by 38 in VN."}, "notes": ["The spectrum is that of independent particles, without local fields or spin–orbit coupling. The free electrons' damping isn't calculated, but taken as 0.1 eV. The transitions between bands are smeared by 0.1 eV, and their lifetimes, which would smooth peaks and dips, are left out.", "A reflectance is a flat surface's at normal incidence, and the colour is that of its mirror reflection in daylight. They and ε are means over polarisations. The film is free-standing and has that mean ε, and the sunlight is AM1.5G. The sphere is far smaller than the wavelength, and a value for a range is a mean over photon energy. The dip is the lowest clear local minimum from 390 to 750 nm, and its place is only rough.", "These are the figures of the magnetic order that is given, and can change much with that order. The plasma energy and colour can be far off if the moments are false.", "The lowest plasmon is taken as the first energy at which ε₁ rises through zero with an ε₂ under 2, or under 5 if that zero is sharp. The strongest peak of energy loss can lie far higher. Over 8 eV ε₁ often grazes zero, so the plasmon can be many eV wide, and another zero could have counted. Its energy hasn't been tested against measurement.", "The remaining notes are on the crystal's structure and ground state.", "r²SCAN can give a metal moments that are too large, or that the real one lacks, and can choose the wrong order."], "structure": {"cell": {"a": 4.243, "c": 3.011}, "sites": [["Rh", "2e", 0, 0.5, 0.5], ["Mn", "1a", 0, 0, 0], ["Al", "1c", 0.5, 0.5, 0]], "relaxed_in": "r²SCAN", "starting_structure": "a calculated one from the Open Quantum Materials Database"}, "values": {"unscreened_plasma_energy_of_free_electrons_eV": 4.33, "least_unscreened_plasma_energy_over_polarisations_eV": 4.1, "polarisation_of_plasmon_and_onset": "along c", "lowest_plasmon_eV": 17.1, "interband_onset_eV": null, "reflectance_percent": {"450 nm": 44, "550 nm": 48, "633 nm": 51, "650 nm": 52}, "permittivity_at_633_nm": {"ε1": 0.6, "ε2": 18}, "dip_in_reflectance": {"wavelength_nm": 430, "reflectance_percent": 43}, "interband_ε2": {"0.5 eV": 39, "0.75 eV": 24, "1 eV": 22, "1.25 eV": 25, "1.5 eV": 25, "2 eV": 17, "3 eV": 14, "5 eV": 8.2}, "colour_CIELAB": {"L*": 75, "a*": 1, "b*": 5, "C*": 5}, "sunlight_absorbed_by_an_opaque_piece_percent": 46, "daylight_through_a_10_nm_film_percent": 28, "width_of_hyperbolic_range_eV": 0.0, "absorption_of_a_small_sphere_in_water_um2_per_um3": {"400 to 700 nm": 15, "700 to 1350 nm": 5.8}, "mean_interband_ε2_from_800_to_2500_nm": 25}, "ground_state": {"method": "r²SCAN", "program": "dft", "energy_above_hull_meV_per_atom": 13, "magnetic_order": "ferromagnetic"}, "notes_on_the_results": {"notes": ["The free electrons' plasma energy is 4.33 eV (4.1 across c and 4.8 along c). The plasmon is given for light polarised along c, where the crystal conducts best. That polarisation's ε₁ first rises through zero at 1.74 eV, but with an ε₂ of 16 that is too damped to count as a plasmon. The lowest zero that is sharp, or has little loss, is the plasmon at 17.10 eV.", "For light polarised along c, the ε₂ of the transitions between bands is already over 1 at 0.3 eV, the lowest energy that is looked at, so no onset is given. A clear window, in which it stays under 1 just above the plasmon, is looked for only where the plasmon lies under 5 eV.", "At 633 nm, by axis, ε is −0.19 + 20i across c and 2.2 + 14i along c. Depending on the polarisation, it reflects 54% across c and 46% along c, a contrast of 8 points.", "The absorption of a small sphere of it in water has no strong, clear peak between 0.5 and 5 eV, but rises to 64 μm² per μm³ by 5 eV. The sphere's plasmon needs ε₁ near −3.5 and a small ε₂.", "From 1.00 eV to 1.70 eV, ε₁ is negative for one polarisation and positive for another, and that is the widest of several such stretches. But to count as hyperbolic it has to be larger in size than ε₂ in both, and no such range is 0.05 eV wide. Within that stretch it comes nearest at 1.46 eV, where ε is 3.9 + 29i across c and −3.0 + 22i along c.", "The remaining notes are on the crystal's structure and ground state.", "The crystal lies 13 meV per atom above another structure of this formula, one from the Materials Project in space group Fm-3m."]}, "run_times": {"this_property": ["r²SCAN single point with independent-particle optics (4 atoms, 3,840 k-points, 960-point k-mesh for the optics, 62 bands, k·p interpolation between the k-points, spin-polarised): 74 s on 4 vCPUs (AMD EPYC)."]}}